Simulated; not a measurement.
{"formula": "Ba3Sb4O", "space_group": "P2_1/c", "property": "spin–orbit splittings at the band edges", "method": {"name": "r²SCAN with spin–orbit coupling", "program": "dft", "known_error": "In our tests on 11 semiconductors with no atom heavier than tellurium, r²SCAN's split-off energies were typically 5% under the measured ones (in Carrier and Wei, arXiv:cond-mat/0403409), while its gaps are usually too narrow, and its spin splittings have had only one test against measurement (Sakano et al., arXiv:1205.3005)."}, "notes": ["The bands, and so the gap, were made self-consistent with spin–orbit coupling, with no atom moved.", "The crystal has an inversion, which with time reversal keeps every level twofold, so no band's spins are split.", "Coordinates of k are in the reciprocal axes of the conventional cell.", "The remaining notes are on the crystal's structure and ground state.", "Without spin–orbit coupling, a narrow gap in r²SCAN+rVV10 of a compound of Sb, Te, Hg or Tl can be too wide as well as too narrow."], "values": {"r²SCAN_gap_without_the_coupling_eV": 0.52, "r²SCAN_gap_with_the_coupling_eV": 0.49, "valence_top_at": "near k = (0, 0, 0.42)", "conduction_bottom_at": "near k = (0.15, 0, 0.13)", "valence_spin_splitting_meV": 0, "valence_spin_splitting_coefficient_α_eV_Å": 0, "conduction_spin_splitting_meV": 0, "conduction_spin_splitting_coefficient_α_eV_Å": 0}, "structure": {"cell": {"a": 7.003, "b": 12.828, "c": 13.003, "beta": 112.5}, "sites": [["Ba", "4e", 0.1125, 0.0536, 0.2228], ["Ba", "4e", 0.2957, 0.5586, 0.0463], ["Ba", "4e", 0.3131, 0.2325, 0.981], ["Sb", "4e", 0.1523, 0.1564, 0.6864], ["Sb", "4e", 0.2036, 0.7298, 0.7642], ["Sb", "4e", 0.2208, 0.6544, 0.5627], ["Sb", "4e", 0.4325, 0.0165, 0.8422], ["O", "4e", 0.3331, 0.0872, 0.4216]], "relaxed_in": "r²SCAN+rVV10", "starting_structure": "a calculated one from the Materials Project"}, "ground_state": {"method": "r²SCAN+rVV10", "program": "dft", "energy_above_hull_meV_per_atom": 0, "magnetic_order": "none"}, "notes_on_the_results": {"notes": ["Without the coupling, neither edge is a threefold level that lies clear of the other bands, so no split-off energy is given."]}, "run_times": {"this_property": ["r²SCAN single point (32 atoms, 12 k-points): 36 s on 4 vCPUs (AMD EPYC).", "r²SCAN single point (32 atoms, 45 k-points): 23 s on 16 vCPUs (AMD EPYC).", "r²SCAN single point with band energies, 6 runs (32 atoms, 24 k-points): from 22 s (bands at 10 k-points) to 76 s (bands at 77 k-points) on 16 vCPUs (AMD EPYC), summing to 3.7 min.", "r²SCAN+SOC single point with band energies (32 atoms, 16 k-points, with a search for the band edges over many further k-points): 2.6 min on 16 vCPUs (AMD EPYC).", "Together these used 1.8 vCPU-hours."]}}